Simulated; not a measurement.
{"formula": "V3Al", "space_group": "P4/mmm", "property": "electric field gradients and quadrupole couplings", "method": {"name": "r²SCAN", "program": "dft", "known_error": "In our tests on 74 crystals, none a known magnet or with a U, 83 quadrupole couplings lay typically 10% from the measured ones, but small ones can be far off, and in four salts with nearly degenerate d orbitals Fe's Mössbauer splittings were mostly 1.6 to 3 times too large."}, "notes": ["The gradients are for atoms at rest. Vzz is the tensor's principal value of largest size. A coupling is the size of eQVzz/h, for the isotope's tabulated quadrupole moment Q (Stone, IAEA, INDC(NDS)-0833, 2021). A site's number counts its element's sites in the structure's order.", "The gradients are those of the magnetic state, whose order, uneven filling of the orbitals or slight distortion can give a site a gradient or an asymmetry that the structure's symmetry forbids. Where it makes a site's atoms differ, the largest is given. An NQR line leaves out the hyperfine field of that order, which would split it.", "The remaining notes are on the crystal's structure and ground state.", "r²SCAN can give a metal moments that are too large, or that the real one lacks, and can choose the wrong order.", "r²SCAN's large moments on V made several metals' volumes over 5% too large in our tests."], "caution": "Some of these results are doubtful; see the notes after them.", "values": {"sites": {"V1": {"Vzz_1e21_V_per_m2": 2.99, "asymmetry": 0.0, "isotope": "51V", "quadrupole_coupling_size_MHz": 3.76, "highest_NQR_line_MHz": 0.805}, "V2": {"Vzz_1e21_V_per_m2": -1.61, "asymmetry": 0.0, "isotope": "51V", "quadrupole_coupling_size_MHz": 2.03, "highest_NQR_line_MHz": 0.434}, "Al": {"Vzz_1e21_V_per_m2": -1.23, "asymmetry": 0.0, "Vzz_axis": "along c (towards a neighbouring V)", "isotope": "27Al", "quadrupole_coupling_size_MHz": 4.38, "highest_NQR_line_MHz": 1.31}}}, "structure": {"cell": {"a": 3.078, "c": 5.985}, "sites": [["V", "1a", 0, 0, 0], ["V", "2h", 0.5, 0.5, 0.2296], ["Al", "1b", 0, 0, 0.5]], "relaxed_in": "r²SCAN", "starting_structure": "a guess, made by putting other elements into another crystal's structure, and relaxing or resizing it with learned potentials"}, "ground_state": {"method": "r²SCAN", "program": "dft", "energy_above_hull_meV_per_atom": 47, "magnetic_order": "antiferromagnetic"}, "notes_on_the_results": {"notes": ["By Löwdin's projections, Al's p orbital along the axis of Vzz holds 0.98 electrons, and the two across it 0.85 each on average. These counts move charge from anions to cations, so they compare only between sites with like neighbours, and to about 0.03 electron. In our tests an imbalance of under 0.2 electron followed the gradient poorly.", "At V1 and V2, a coarser mesh of k-points may change the gradient by up to a quarter, or by 0.04 × 10²¹ V/m² where it is small.", "The remaining notes are on the crystal's structure and ground state.", "The crystal lies 47 meV per atom above another structure of this formula, one from our own calculations in space group Fm-3m."]}, "run_times": {"this_property": ["r²SCAN single point with electric field gradients, 2 runs (8 atoms, spin-polarised): 19 s (1,694 k-points) and 27 s (3,380 k-points) on 16 vCPUs (AMD EPYC).", "r²SCAN single point (8 atoms, 768 k-points, spin-polarised): 32 s on 4 vCPUs (AMD EPYC).", "Together these used 14 vCPU-minutes."]}}